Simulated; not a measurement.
{"formula": "CuGaTe2", "space_group": "I-42d", "property": "second-order optical susceptibility", "method": {"name": "r²SCAN perturbation theory to third order, for the electrons at low frequency with the ions held, on the structure from r²SCAN+rVV10", "program": "The DFT code, with our own scripts for the figures over directions", "known_error": "The error of these figures isn't known, since our tests against measurement counted no such run."}, "notes": ["The response has local fields but no excitons, and keeps r²SCAN's own gap, which is about 0.8 eV on its k-mesh, though a mesh can miss the band edges.", "A direction in square brackets is a lattice vector's.", "The values leave out spin–orbit coupling.", "The remaining notes are on the crystal's structure and ground state.", "r²SCAN+rVV10 puts Cu's and Ag's filled d levels too high, so such a compound's gap is typically 0.6 to 1.1 eV too narrow, and can close.", "With spin–orbit coupling a gap in r²SCAN+rVV10 is usually too narrow, so it needn't be nearer the real one than the gap without."], "caution": "Some of these results are doubtful; see the notes after them.", "values": {"powder_d_pm_per_V": null, "largest_d_with_pump_and_harmonic_polarised_alike_pm_per_V": null}, "structure": {"cell": {"a": 6.002, "c": 11.954}, "sites": [["Cu", "4a", 0, 0, 0], ["Ga", "4b", 0, 0, 0.5], ["Te", "8d", 0.2382, 0.25, 0.125]], "relaxed_in": "r²SCAN+rVV10", "starting_structure": "a calculated one from the Materials Project"}, "ground_state": {"method": "r²SCAN+rVV10", "program": "dft", "energy_above_hull_meV_per_atom": 0, "magnetic_order": "none"}, "notes_on_the_results": {"notes": ["This run failed a check, so its figures are only in these notes, as calculated, and aren't given as values. The program's own bound on the numerical error of its third-order response, in r²SCAN, stayed over a quarter of the largest entry on the meshes that were tried.", "d = χ⁽²⁾/2 in pm/V, with x, y and z along a, b and c: d₁₄ = +200, and symmetry gives the rest.", "Kurtz and Perry's root mean square over orientations, as for a powder, is 169 pm/V. With the pump and its harmonic polarised alike, d reaches 231 pm/V, along [221].", "The electrons' refractive index at low frequency is 3.397 for light polarised across c and 3.381 along it. Miller's ratio, the powder's d over the cube of the mean susceptibility of 10.5, is 0.146 pm/V.", "The k-points, the basis and the real-space grids leave an error of up to about 100% of the largest entry of χ⁽²⁾. That is the program's own bound, whose part from the k-points was 2 to 25 times the true error in our tests. Where copper's 3d shell is filled, it lies too high in r²SCAN, which tends to make the gap far too narrow, so the electrons' response may be several times too large.", "The remaining notes are on the crystal's structure and ground state.", "Learned potentials relaxed some other structures of this formula and put them higher, and DFT didn't calculate them, so one may still be lower."]}, "run_times": {"this_property": ["r²SCAN DFPT Raman tensors and χ⁽²⁾ with their ground state, 2 runs (8 atoms): 20 min (4×4×4 k-mesh, 6×6×6 k-mesh for the field's response in a reduced basis) and 71 min (5×5×5 k-mesh, 640-point k-mesh for the field's response in a reduced basis) on 16 vCPUs (AMD EPYC)."]}}